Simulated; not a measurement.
{"subject": "Diffusion of one Mo adatom on Si(111), with one F on each top Si atom", "series": ["Adatoms on Si(111), with one F on each top Si atom, in which the adatom changes"], "substrate": "The cell has F₉H₉Si₅₄ and one adatom, in 11.53 × 11.53 Å at 120°, and is 25.6 Å high. The slab was cut from the bulk crystal, with 3 bilayers and an H-capped back. The lowest bilayer and its H are held. Its lattice constants are r²SCAN+rVV10's. The full, ordered layer is an idealised ending. The clean slab was relaxed in each semilocal method, also from one random shake, which found nothing lower by over 0.02 eV.", "method": {"r²SCAN+rVV10": "Plane-wave PAW in the DFT code, with a cutoff of 570 eV (the middle of a smooth one), 2 × 2 k-points centred on Γ, Gaussian smearing of 0.01 eV extrapolated to zero, and a dipole correction. Spin is collinear, with a free moment. Each site and saddle is converged to 0.03 eV/Å on DFT's own forces, and each saddle's DFT curvature along its path is negative or nearly zero, unless a doubt says otherwise. Forces had an SCF tolerance of 1e-6 eV an atom, which is looser than the default. Each energy had the default, and the program's search for lower electronic states.", "rev-vdW-DF2": "Converged in the same way in the same cell, with a cutoff of 510 eV. It had a search of its own, from r²SCAN+rVV10's paths. Its search took in a site that another search had found, and that proved lower in this method.", "PBEsol": "Converged in the same way in the same cell, with a cutoff of 510 eV. r²SCAN+rVV10's points didn't give its barriers, so it had a search of its own, from those paths.", "HSE06+D3(BJ)": "Single points on r²SCAN+rVV10's structures, at 510 eV, with the search for lower electronic states. D3 has its published weights, under which its coefficients can jump along a path, so the barriers are HSE06's without it. Only each route's highest saddle was repeated.", "search": "The learned potential PET-MAD-S v1.6.0, corrected to this case's 184 r²SCAN+rVV10 points, proposed the structures. From 8 unlike places it found 4 sites and traced 7 paths between sites. Exchange with the surface's atoms isn't covered. Every energy here is DFT's, but which sites a saddle joins, and the stability of each point in other directions, rest on that corrected potential. Two uncorrected potentials also relaxed starts on and between the surface's caps. DFT tried 2 proposals of theirs, which gave no site under the lowest until then. One more round let routes stop at minima beneath the surface that lie above the lowest site, and gave no clearly lower route on the corrected potential.", "left_out": "The energies have no zero-point or thermal part, and no spin–orbit coupling. The cell is neutral, and the surface has no defects but those named."}, "known_errors": ["Against 87 measured barriers on flat faces, mostly of metals, r²SCAN+rVV10's median error is 26% (0.08 eV), more often too high than too low, which misses our mark of 20%. Between cases that share an adatom or a substrate and differ by over 0.1 eV, it has the right order in 169 of 186 pairs, with a mean error of 47% of the mean difference. The measurements have errors too, and those of different laboratories sometimes differ severalfold. Only 9 of them aren't on metals (Ge(001), Si(001), TiO2(110), graphene), and there the median error is 31% (0.09 eV), or 26% in PBEsol.", "Against 26 measured adsorption energies of metal atoms, nearly all on metals, r²SCAN+rVV10's median error is 26% (0.53 eV; always guessing the measured median gives 15%), and it binds too strongly in 21. That misses our mark of 10%.", "A harder search from other starts, begun on another potential, was made for 19 random cases of this sort (4 slower ones, on the less symmetric faces above all, had not ended, and may do worse). It changed 1 of 18 barriers by over 0.03 eV (+0.12 eV), and 3 more had a value in only one of the searches. Rearranged structures are only met by chance, and it met one over 0.1 eV below the usual search's lowest in 4 of those cases. In one its lowest site was 0.1 eV (3%) lower.", "Thicker or wider slabs of this sort weren't tried with an adatom."], "meanings": "An adsorption energy is from the clean slab and the free atom, and is negative where the atom binds. A barrier for hopping is the highest saddle on the lowest route that was found from the adatom's lowest site to a copy of it, less that site's energy. A structure counts as rearranged, and not as a site, if an atom of the slab has left its place, or if the adatom lies over 2 Å below where it would touch the slab from above (by covalent radii). The capping F isn't counted in that height, so a site may lie between the caps or under them. At a site no such F has come off the slab.", "doubts": ["Some of these results are doubtful; see the notes after them."], "energies_eV": {"barrier for hopping, in the easiest direction": {"r²SCAN+rVV10": 1.201, "PBEsol": 1.709, "HSE06": 1.252}, "adsorption energy": {"r²SCAN+rVV10": -1.986, "rev-vdW-DF2": -2.89, "PBEsol": -3.475, "HSE06+D3(BJ)": -1.937}, "adsorption energy in the rearranged structure": {"r²SCAN+rVV10": -3.711}}, "agreement_between_methods": ["The barrier for hopping spans 0.508 eV among these 4 methods, or 36% of their mean size.", "The adsorption energy spans 1.538 eV among these 4 methods, or 60% of their mean size.", "They agree on the sign of each energy that more than one of them gives."], "routes_in_r²SCAN+rVV10": {"barrier for hopping, in the easiest direction": "Routes of this height span the whole plane. On the corrected potential one of them has 2 moves, of 0.5 and 3.4 Å, and advances by (-1.9, -3.3) Å."}, "sites_and_saddles_in_r²SCAN+rVV10": {"lowest site": {"nearest_neighbours_A": "1 Si at 2.31, 2 Si at 2.39, 1 Si at 2.60, 2 Si at 2.65", "height_over_the_clean_slab's_outermost_atom_A": -1.17, "most_displaced_atom_of_the_slab": "F, by 1.39 Å, with its neighbours 1 Si at 1.61 Å", "adatom's_Hirshfeld_moment_muB": 1.52, "cell's_moment_muB": 2.0, "highest_filled_and_lowest_empty_level_at_the_sampled_k_points_from_the_vacuum_eV": {"r²SCAN+rVV10": [-6.14, -5.53], "HSE06+D3(BJ)": [-6.46, -5.41]}, "atoms_around_the_adatom_A": "Mo 0.00 0.00 0.00; Si 1.68 -0.97 -1.25; Si -0.52 -2.33 0.12; Si 1.76 1.62 0.12; Si -2.22 1.28 -0.45; Si -2.15 -1.02 -1.17; Si -0.19 2.37 -1.17; F -2.25 1.30 1.17; F -1.27 -2.98 1.39; F 1.94 2.59 1.39; Si 1.69 -0.97 -3.59; Si 3.57 -2.06 -0.45"}, "saddle of the hop": {"energy_over_the_lowest_site_eV": 1.201, "nearest_neighbours_A": "1 Si at 2.25, 2 Si at 2.43", "height_over_the_clean_slab's_outermost_atom_A": -0.98, "most_displaced_atom_of_the_slab": "F, by 2.43 Å, with its neighbours 1 Si at 1.58 Å", "adatom's_Bader_charge_e": 0.31, "adatom's_Hirshfeld_moment_muB": 1.51, "cell's_moment_muB": 2.0, "highest_filled_and_lowest_empty_level_at_the_sampled_k_points_from_the_vacuum_eV": {"r²SCAN+rVV10": [-5.79, -5.39], "HSE06+D3(BJ)": [-6.02, -5.22]}, "adatom's_rough_share_of_the_motion_along_the_path": 0.3, "atoms_around_the_adatom_A": "Mo 0.00 0.00 0.00; Si 0.00 -1.97 1.08; Si -1.93 0.07 -1.48; Si 1.94 0.07 -1.47; F -1.76 2.13 0.91; F 1.77 2.13 0.91; Si -1.91 2.30 -0.71; Si 1.92 2.30 -0.71; Si 0.00 -2.94 -1.16; F 0.00 -2.92 2.35; Si 0.00 3.47 -1.41; Si -3.85 -0.95 -0.65; Si 3.86 -0.95 -0.65; F -3.82 -0.91 0.96; F 3.82 -0.91 0.96"}, "other site 1": {"energy_over_the_lowest_site_eV": 0.274, "nearest_neighbours_A": "3 Si at 2.39, 1 F at 2.47, 2 F at 2.48, 3 Si at 2.67", "height_over_the_clean_slab's_outermost_atom_A": -0.9, "most_displaced_atom_of_the_slab": "F, by 0.08 Å", "adatom's_Hirshfeld_moment_muB": 0.0, "highest_filled_and_lowest_empty_level_at_the_sampled_k_points_from_the_vacuum_eV": {"r²SCAN+rVV10": [-5.66, -5.07]}, "atoms_around_the_adatom_A": "Mo 0.00 0.00 0.00; Si 1.97 1.14 -0.72; Si -1.97 1.14 -0.72; Si 0.00 -2.28 -0.73; F 0.00 -2.28 0.94; F -1.99 1.14 0.94; F 1.99 1.14 0.94; Si -1.93 -1.11 -1.47; Si 1.93 -1.12 -1.47; Si 0.00 2.23 -1.47"}, "other site 2": {"energy_over_the_lowest_site_eV": 0.715, "nearest_neighbours_A": "1 Si at 2.24, 1 F at 2.35, 2 Si at 2.45", "height_over_the_clean_slab's_outermost_atom_A": -0.39, "most_displaced_atom_of_the_slab": "F, by 1.16 Å, with its neighbours 1 Si at 1.63 Å", "adatom's_Hirshfeld_moment_muB": 1.74, "cell's_moment_muB": 2.0, "highest_filled_and_lowest_empty_level_at_the_sampled_k_points_from_the_vacuum_eV": {"r²SCAN+rVV10": [-5.66, -5.01]}, "atoms_around_the_adatom_A": "Mo 0.00 0.00 0.00; Si 0.27 -0.16 -2.22; F 2.02 -1.17 0.31; Si -2.03 -1.15 -0.76; Si -0.02 2.33 -0.76; Si 2.14 -1.24 -1.37; F 0.00 3.32 0.53; F -2.88 -1.65 0.53"}, "rearranged structure": {"energy_over_the_lowest_site_eV": -1.725, "place": "beneath the surface", "nearest_neighbours_A": "1 Si at 2.39, 3 Si at 2.43, 6 Si at 2.75", "height_over_the_clean_slab's_outermost_atom_A": -3.94, "most_displaced_atom_of_the_slab": "Si, by 0.08 Å", "adatom's_Bader_charge_e": 0.12, "adatom's_Hirshfeld_moment_muB": 0.0, "highest_filled_and_lowest_empty_level_at_the_sampled_k_points_from_the_vacuum_eV": {"r²SCAN+rVV10": [-6.29, -5.74]}, "atoms_around_the_adatom_A": "Mo 0.00 0.00 0.00; Si 0.00 0.00 2.39; Si 1.98 1.15 -0.81; Si -1.98 1.15 -0.81; Si 0.00 -2.29 -0.81; Si 0.00 2.26 -1.57; Si -1.95 -1.13 -1.57; Si 1.95 -1.13 -1.57; Si 0.00 -2.25 1.59; Si -1.95 1.12 1.59; Si 1.95 1.12 1.59; F 0.00 0.00 3.98"}}, "in_the_other_searches": {"rev-vdW-DF2": {"lowest site": {"nearest_neighbours_A": "1 Si at 2.41, 2 Si at 2.42, 1 Si at 2.45, 2 Si at 2.46", "size_of_the_adatom's_moment_muB": 0.0}, "saddle of the easiest hop": {"nearest_neighbours_A": "1 Si at 2.36, 1 Si at 2.42, 1 F at 2.45, 1 Si at 2.48", "size_of_the_adatom's_moment_muB": 2.42}}, "PBEsol": {"lowest site": {"nearest_neighbours_A": "3 Si at 2.41, 3 Si at 2.44", "size_of_the_adatom's_moment_muB": 0.0}, "saddle of the easiest hop": {"nearest_neighbours_A": "1 Si at 2.32, 1 F at 2.39, 2 Si at 2.41", "size_of_the_adatom's_moment_muB": 2.06}}}, "clean_surface": {"band_edges_on_a_Γ_centred_3x3_mesh_from_the_vacuum_eV": {"r²SCAN+rVV10": [-6.69, -5.53], "HSE06+D3(BJ)": [-7.07, -5.48]}, "the_same_at_the_k_points_of_the_adatom's_runs,_which_can_miss_the_edges": {"r²SCAN+rVV10": [-6.69, -5.53], "HSE06+D3(BJ)": [-7.07, -5.47]}}, "free_atom": {"moment_muB": {"r²SCAN+rVV10": 6.0, "rev-vdW-DF2": 6.0, "PBEsol": 6.0, "HSE06+D3(BJ)": 6.0}}, "notes_on_the_results": {"doubts": ["rev-vdW-DF2 converged on a lower saddle than the one given, which the search's last paths don't include, so it may have missed a lower route.", "The search met a structure in which the atom has gone beneath the surface, or displaced or reacted with its atoms, and which is 1.73 eV lower in r²SCAN+rVV10, 1.45 eV lower in rev-vdW-DF2 and 1.80 eV lower in PBEsol. So any barriers are those of a metastable adatom, and the barrier to that structure, which wasn't calculated, may be lower.", "In r²SCAN+rVV10 and rev-vdW-DF2 a path between sites that is lower than the hop leads down into a rearranged structure, on the corrected potential. It wasn't counted as a hop, so the atom may well sink or react before it hops, and no rates are given.", "For the lowest site, the program warned in HSE06+D3(BJ) that D3's coefficients switch near this geometry, which affects the adsorption energy.", "In rev-vdW-DF2 and PBEsol the spin differs between a site and its saddle. The barrier assumes that it changes freely, and a crossing of the two states elsewhere on the path could lie higher.", "The methods give the adatom unlike spins at its lowest site, with 1.5 μB in r²SCAN+rVV10, 0.0 μB in rev-vdW-DF2, 0.0 μB in PBEsol and 1.6 μB in HSE06+D3(BJ)."]}, "run_times": ["r²SCAN+rVV10 relaxation of a clean slab (72 atoms): 74 s on 16 vCPUs (AMD EPYC).", "search for sites and paths on the learned potential PET-MAD-S v1.6.0 (73 atoms): 354 s on 8 vCPUs (Intel Xeon).", "r²SCAN+rVV10 single points that steer the search in the DFT code, 21 runs (73 atoms): 55 to 374 s each on 16 vCPUs (AMD EPYC, AMD EPYC 9755, Intel Xeon, Intel Xeon 6975P-C, Intel Xeon Platinum 8259CL).", "search for sites and paths on the learned potential PET-MAD-S v1.6.0, corrected to the DFT points so far, 25 runs (73 atoms): 280 to 6,806 s each on 8 vCPUs (AMD EPYC, Intel Xeon).", "search for sites and paths on the learned potential PET-MAD-S v1.6.0, corrected to the DFT points so far, 3 runs (73 atoms): 331 to 1,235 s each on 16 vCPUs (AMD EPYC).", "r²SCAN+rVV10 points that settle a minimum, and its search for lower states, in the DFT code, 7 runs (73 atoms): 231 to 1,001 s each on 16 vCPUs (AMD EPYC, Intel Xeon, Intel Xeon 6975P-C).", "r²SCAN+rVV10 points that settle a saddle, and its search for lower states, in the DFT code, 13 runs (73 atoms): 339 to 5,680 s each on 16 vCPUs (AMD EPYC, Intel Xeon, Intel Xeon 6975P-C).", "search for sites between the caps, on the learned potential PET-MAD-S v1.6.0 (73 atoms): 75 s on 16 vCPUs (AMD EPYC).", "search for sites between the caps, on the learned potential PET-OMat-S v1.0.0 (73 atoms): 40 s on 16 vCPUs (Intel Xeon).", "r²SCAN+rVV10 single point of a clean slab, with the search for lower states, in the DFT code (72 atoms): 52 s on 16 vCPUs (AMD EPYC).", "r²SCAN+rVV10 states of a free atom in the DFT code (1 atoms): 34 s on 8 vCPUs (AMD EPYC).", "r²SCAN+rVV10 single point of a clean slab, for its band edges, in the DFT code (72 atoms): 9 s on one H200.", "rev-vdW-DF2 relaxation of a clean slab, 2 runs (72 atoms): 16 to 64 s each on 16 vCPUs (AMD EPYC).", "rev-vdW-DF2 single point of a clean slab, with the search for lower states, in the DFT code (72 atoms): 41 s on 16 vCPUs (AMD EPYC).", "rev-vdW-DF2 states of a free atom in the DFT code (1 atoms): 24 s on 8 vCPUs (AMD EPYC).", "rev-vdW-DF2 points that settle a minimum, and its search for lower states, in the DFT code, 2 runs (73 atoms): 260 to 471 s each on 16 vCPUs (Intel Xeon).", "rev-vdW-DF2 points that settle a saddle, and its search for lower states, in the DFT code (73 atoms): 563 s on 16 vCPUs (Intel Xeon).", "PBEsol relaxation of a clean slab, 2 runs (72 atoms): 12 to 57 s each on 16 vCPUs (AMD EPYC).", "PBEsol single point of a clean slab, with the search for lower states, in the DFT code (72 atoms): 44 s on 16 vCPUs (AMD EPYC).", "PBEsol states of a free atom in the DFT code (1 atoms): 13 s on 8 vCPUs (AMD EPYC).", "PBEsol points that settle a minimum, and its search for lower states, in the DFT code, 4 runs (73 atoms): 128 to 288 s each on 16 vCPUs (AMD EPYC, Intel Xeon 6975P-C).", "PBEsol points that settle a saddle, and its search for lower states, in the DFT code, 6 runs (73 atoms): 189 to 2,303 s each on 16 vCPUs (AMD EPYC, AMD EPYC 9755, Intel Xeon).", "PBEsol single points that steer the search in the DFT code, 8 runs (73 atoms): 60 to 223 s each on 16 vCPUs (AMD EPYC, Intel Xeon, Intel Xeon 6975P-C).", "HSE06+D3(BJ) single point of a clean slab, with the search for lower states, in the DFT code (72 atoms): 25 s on one H200.", "HSE06+D3(BJ) states of a free atom in the DFT code (1 atoms): 25 s on 8 vCPUs (AMD EPYC).", "HSE06+D3(BJ) single point of a clean slab, for its band edges, in the DFT code (72 atoms): 13 s on one H200.", "HSE06+D3(BJ) single points, with the search for lower states, in the DFT code (73 atoms): 1,776 s on 32 vCPUs (AMD EPYC 9755).", "r²SCAN+rVV10 points that settle a minimum, and its search for lower states, in the DFT code (73 atoms): 42 s on one H100.", "rev-vdW-DF2 points that settle a minimum, and its search for lower states, in the DFT code, 4 runs (73 atoms): 32 to 49 s each on one H100.", "rev-vdW-DF2 single points that steer the search in the DFT code, 13 runs (73 atoms): 14 to 29 s each on one H100.", "rev-vdW-DF2 points that settle a saddle, and its search for lower states, in the DFT code, 5 runs (73 atoms): 51 to 102 s each on one H100."]}